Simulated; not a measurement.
{"formula": "W2N3", "space_group": "P6_3/mmc", "property": "electron–phonon coupling and superconductivity", "method": {"name": "An attempt at harmonic phonons and their coupling to the electrons by linear response in r²SCAN, without spin–orbit coupling, and then at the isotropic Eliashberg equations, with an assumed μ* of 0.13, the conventional value (arXiv:cond-mat/9604124), which we take at the phonons' root mean square energy", "program": "dft", "known_error": "In our tests, several metals that have been made had an imaginary phonon in PBEsol, and of the 48 that didn't, three had one in r²SCAN."}, "notes": ["The DFT code relaxed the crystal again in r²SCAN, where its volume is 3.5% larger and its cell's proportions change by 3%. Linear response gave its harmonic phonons and their coupling to the electrons, on a mesh that stands for a supercell 14 Å wide. The electrons' smearing of 0.4 eV, with which the phonons were calculated, can hide a weak charge-density wave. For the sums over the Fermi surface, the phonons and their coupling were interpolated onto a much denser mesh.", "The second relaxation and the linear response have no dispersion forces.", "The remaining notes are on the crystal's structure and ground state.", "A real form can lie above another if it is made at high pressure or temperature. DFT can also misrank two forms, as r²SCAN puts rutile above anatase, and hcp Co above bcc."], "caution": "Some of these results are doubtful; see the notes after them.", "structure": {"cell": {"a": 2.889, "c": 15.406}, "sites": [["W", "4f", "1/3", "2/3", 0.6553], ["N", "2c", "1/3", "2/3", 0.25], ["N", "4f", "1/3", "2/3", 0.0833]], "relaxed_in": "r²SCAN+rVV10", "starting_structure": "a calculated one from the Materials Project"}, "values": {"electron_phonon_coupling_lambda": null, "superconducting_temperature_K": null}, "ground_state": {"method": "r²SCAN+rVV10", "program": "dft", "energy_above_hull_meV_per_atom": 380, "magnetic_order": "none"}, "notes_on_the_results": {"notes": ["No value is given. Its phonons are real at the calculated wavevectors but come out imaginary between them, as they do in a crystal that is nearly unstable, or on a mesh that is too coarse. There were 2 runs, in which the phonons' mesh, the k-points and the Fermi surface's mesh stood for supercells of the following widths. At 12, 35 and 93 Å, some phonons came out imaginary between the calculated wavevectors, and λ was 2.45. At 14, 29 and 116 Å, some phonons came out imaginary between the calculated wavevectors, and λ was 1.55. No larger mesh was tried, by our limits on a calculation's memory and time.", "The run's numbers follow all the same. They may be far off.", "Coupling: λ = 1.55, with 0.39 states per eV per atom at r²SCAN's Fermi level. The density of states is averaged over much less than 0.1 eV, and a mean over that range differs from it. The phonons that couple have a logarithmic mean of 15.7 meV and a root mean square of 30.9 meV, so λ⟨ω²⟩ = 1479 meV². That product goes inversely as the mass of the atoms that move, so it weighs light atoms most, and compares the strength of scattering only between crystals of like masses. The highest phonon is 87.8 meV.", "Phonons under 13.8 meV give half of λ. By wavevector, the 28% of the zone that couples most strongly gives half. The three lowest of the 30 branches give 45%. By the atoms that move, W gives 1.09 and N gives 0.45.", "Transition: the isotropic Eliashberg equations give 22.2 K with an assumed repulsion of μ* = 0.13 at the phonons' root mean square energy, 25.7 K with 0.10 and 19.1 K with 0.16. McMillan's formula gives 19.5 K, and Allen and Dynes's 22.3 K.", "The anisotropic equations, which let the gap vary over the Fermi surface as it can in a clean crystal, and follow the density of states away from the Fermi level, give 22.2 K. At a quarter of that temperature, the middle 90% of the states at the Fermi level have gaps of 3.44 to 4.66 meV, a spread of 29% of their mean.", "The coupling makes the electrons 1 + λ = 2.55 times as heavy, and with that their heat capacity over the temperature is γ = 11.63 mJ/(mol K²) per formula unit. The bands alone give a plasma energy of E = 3.7 eV and a Fermi speed of v = 0.40 × 10⁶ m/s, in the mean over directions. Without defects, the London penetration depth is then ħc√(1 + λ)/E = 85 nm. Mitrović's fit gives a superconducting gap of Δ = 4.27 meV for the isotropic transition, and so a coherence length of ħv/(πΔ(1 + λ)) = 7.65 nm.", "With an eighth of the points on the mesh for the Fermi surface, λ comes out 3% higher, and the transition 0.6 K lower. The full mesh's density of states is within 3% of the converged one. These numbers are from the run at 14, 29 and 116 Å. At q = (0, 0, 0.5) and q = (0.5, 0, 0.5) in the reciprocal axes of the cell that is given, where a distortion would double the primitive cell, the phonons are merely interpolated, so an instability there could be missed. The usual correction of the interpolated phonons, from a finer mesh of k-points, couldn't be had, so they are interpolated plainly, which can put λ a fifth or more off.", "Its λ is over 1.3, and one so large is often overstated. In our test, three compounds with one got about two to four times the λ that measurements give. Spin–orbit coupling is left out, which may matter with W.", "The remaining notes are on the crystal's structure and ground state.", "The crystal lies 380 meV per atom above another structure of this formula, one from the Materials Project in space group Cm."]}, "run_times": {"this_property": ["r²SCAN single point (10 atoms, 128 k-points): 5 s on 4 vCPUs (Intel Xeon 6975P-C).", "r²SCAN relaxation, 2 runs (10 atoms): 20 s (507 k-points, 8 steps) and 30 s (1,156 k-points, 3 steps) on 4 vCPUs (Intel Xeon).", "r²SCAN DFPT electron–phonon coupling with its ground state, Boltzmann resistivity and Eliashberg equations, 2 runs (10 atoms): 20 min (432 k-points, 16-point q-mesh, 8,192-point fine k- and q-mesh) and 24 min (200 k-points, 25-point q-mesh, 12,800-point fine k- and q-mesh) on 60 vCPUs (AMD EPYC).", "Together these used 43 vCPU-hours."]}}